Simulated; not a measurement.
{"formula": "WB3", "space_group": "P6_3/mmc", "property": "orbital make-up of the electronic states", "method": {"name": "r²SCAN, with Löwdin's projections of the states", "program": "our DFT code", "known_error": "In our tests on 61 crystals, our DFT code and VASP agreed within 0.05 eV on a centre and 1 point on a share nine times in ten, but another choice of orbitals often changes a share by 10 to 60% of itself, and typically moves a centre by 0.1 eV, or by 0.3 for an early metal's d and 0.7 for a metal's p."}, "notes": ["Our DFT code projects the states on free atoms' orbitals, made orthogonal by Löwdin's method, and our own script averages over energy, so counts and shares are approximate.", "A shell's centre is the mean energy of the middle 80% of its filled states, over all its element's atoms, and its marks are the means around their 10% and 90% points. Its count includes its share of the bonds, so a formally empty shell has one too.", "Energies are from the Fermi level, and states are counted down to −17 eV. A shell may have gaps between its marks, so its centre is a mean and needn't be a level. Weight in a distant band can pull a mark far out, and the centre too.", "Densities of states are of both spins, and are converged to about 5%, except beside narrow peaks and in dips. Those at the Fermi level are averaged over about 0.1 eV, so beside a steep edge they take in its tail.", "The rest of the states lies in shells that aren't named, such as most elements' outer s, or in no orbital, as between the atoms. Most metals' empty p shells aren't projected on, so their neighbours' counts and shares take in part of that weight.", "These states are calculated without spin–orbit coupling, which would split W 5d."], "values": {"filled_shells": {"W 5d": {"electrons_per_atom": 4.7, "centre_eV": -4.62, "lower_mark_eV": -9.7, "upper_mark_eV": -1.5}, "B 2p": {"electrons_per_atom": 2.5, "centre_eV": -5.55, "lower_mark_eV": -10.6, "upper_mark_eV": -2.0}}, "states_at_the_fermi_level_per_eV_per_atom": 0.062, "mean_states_per_eV_per_atom_in_ranges_from_the_fermi_level": {"−1.5 to 0 eV": 0.17, "−0.3 to 0 eV": 0.059, "0 to 0.3 eV": 0.072, "0 to 1.5 eV": 0.25}, "shares_at_the_fermi_level_percent": {"W 5d": 50, "B 2p": 45, "the rest": 5}, "states_at_the_fermi_level_per_eV_per_atom_of_its_element": {"W 5d": 0.13, "B 2p": 0.038}}, "structure": {"cell": {"a": 5.182, "c": 6.299}, "sites": [["W", "2b", 0, 0, 0.25], ["W", "2c", "1/3", "2/3", 0.25], ["B", "12i", 0.3347, 0, 0]], "relaxed_in": "r²SCAN", "starting_structure": "a calculated one from the Open Quantum Materials Database"}, "ground_state": {"method": "r²SCAN", "program": "our DFT code", "energy_above_hull_meV_per_atom": 11, "magnetic_order": "none"}, "notes_on_the_results": {"notes": ["Within 1.5 eV of the Fermi level the density of states, per eV and atom and averaged over about 0.1 eV, is highest (0.46) at +1.45 eV. Within 1.5 eV of the Fermi level it is lowest (0.058) at −0.10 eV.", "The remaining notes are on the crystal's structure and ground state.", "The crystal lies 11 meV per atom above another structure of this formula, one built by analogy with a form of MoB₃, in space group R-3m."]}, "run_times": {"this_property": ["Our DFT code, r²SCAN single point with density of states (16 atoms, 384 k-points, 2,475-point k-mesh for the density of states): 10 s on 16 vCPUs (AMD EPYC)."]}}